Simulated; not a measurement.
{"formula": "VNi6Zn3", "space_group": "P2_1/m", "property": "magnetic ground state among collinear orders", "method": {"name": "r²SCAN", "program": "dft", "known_error": "On metals of V to Ni other than oxides and halides in our tests, it told rightly whether a magnet has a net moment or is an antiferromagnet in 82 of 96, made strong magnets' net moments 14% too large on average, and gave moments to 13 of 22 that have no magnetic order. Its competing phases and elements may have used any of our builds. Put on one zero, their energies agreed within 0.13 meV per atom in nine of ten, but about one magnetic run in fifty ended in another state."}, "values": {"magnetic_order": "none", "kind_of_order_is_decided_in_this_method": true, "net_moment_μB_per_formula_unit": 0.0}, "structure": {"cell": {"a": 7.707, "b": 3.645, "c": 8.095, "beta": 93.52}, "sites": [["V", "2e", 0.0579, 0.25, 0.3811], ["Ni", "2e", 0.1423, 0.25, 0.6958], ["Ni", "2e", 0.3511, 0.25, 0.302], ["Ni", "2e", 0.5509, 0.25, 0.8981], ["Ni", "2e", 0.7596, 0.25, 0.5003], ["Ni", "2e", 0.8504, 0.25, 0.7924], ["Ni", "2e", 0.9507, 0.25, 0.0981], ["Zn", "2e", 0.2473, 0.25, 0.0074], ["Zn", "2e", 0.4492, 0.25, 0.6008], ["Zn", "2e", 0.6526, 0.25, 0.1968]], "relaxed_in": "r²SCAN", "starting_structure": "a calculated one from the Alexandria database"}, "ground_state": {"method": "r²SCAN", "program": "dft", "energy_above_hull_meV_per_atom": 37}, "notes_on_the_results": {"notes": ["No lower state came from starting with parallel or opposed spins."]}}